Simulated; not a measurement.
{"formula": "Y4Ga2Sn5", "space_group": "P2/m", "property": "Bader charges", "method": {"name": "r²SCAN, with Bader's analysis of the density", "program": "our DFT code", "known_error": "In our tests on over 100 crystals, our DFT code's and VASP's mean charges of an element differed by 0.01 e in the median, and by about 0.3 e at most, in perchlorates, where our DFT code's match a calculation with all the electrons."}, "notes": ["Sites are numbered by element in the order of the structure's list, and are given only where an element's atoms differ by 0.05 e or more.", "A Bader charge is not an oxidation state: in a salt it's usually smaller, and in an alloy it also counts how the atoms share the space.", "Our own script averages the atoms' charges, and gives any maximum of the density on a bond between two like atoms of a non-metal or metalloid to those atoms.", "Electrons between the atoms, as in an electride, count as an atom's unless the density has a maximum there.", "The values leave out spin–orbit coupling."], "structure": {"cell": {"a": 7.369, "b": 4.273, "c": 8.801, "beta": 91.5}, "sites": [["Y", "2m", 0.2641, 0, 0.5983], ["Y", "2m", 0.2784, 0, 0.1371], ["Ga", "2n", 0.4149, 0.5, 0.3775], ["Sn", "1b", 0, 0.5, 0], ["Sn", "2n", 0.0517, 0.5, 0.3406], ["Sn", "2n", 0.375, 0.5, 0.8675]], "relaxed_in": "r²SCAN", "starting_structure": "a calculated one from the Alexandria database"}, "values": {"mean_charges_e": {"Y": 1.58, "Ga": -0.96, "Sn": -0.88}, "charges_of_unlike_sites_e": {"Sn1": -0.67, "Sn2": -0.9, "Sn3": -0.96}, "mean_basin_volumes_Å3": {"Y": 17.6, "Ga": 23.9, "Sn": 31.8}}, "ground_state": {"method": "r²SCAN", "program": "our DFT code", "energy_above_hull_meV_per_atom": 34, "magnetic_order": "none"}, "run_times": {"this_property": ["Our DFT code, r²SCAN single point with Bader charges (11 atoms, 320 k-points): 14 s on 16 vCPUs (AMD EPYC)."]}}